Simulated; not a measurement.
{"formula": "Tl2UCl5F", "space_group": "Cm", "property": "magnetic ground state among collinear orders", "method": {"name": "r²SCAN+rVV10", "program": "dft", "known_error": "On compounds of Ce, Yb and the actinides in our tests, it told rightly whether a magnet has a net moment or is an antiferromagnet in 29 of 41, and gave moments to 30 of 43 that have no magnetic order. Its competing phases and elements may have used any of our builds. Put on one zero, their energies agreed within 0.13 meV per atom in nine of ten, but about one magnetic run in fifty ended in another state."}, "notes": ["The moments are spins alone, and a site's is that within a sphere whose radius is about 0.4 of its atom's shortest bond.", "A label such as Cl1 counts that element's sites, in the structure's order.", "The values with spin–orbit coupling rest on a further run, with no atom moved and the spins started along c. All the others leave it out. A small change in an actinide's spin doesn't show that the coupling matters little.", "The moments on uranium are the spins alone, without the orbital moment, which opposes the spin and is usually as large or larger. The real moments on uranium, and their order, may be quite different, or they may vanish.", "r²SCAN puts the filled 5f levels of uranium too high and the empty ones too low, so the real gap may be much wider than r²SCAN's, as it was by 1.5 to 2 eV in our tests of three dioxides.", "With spin–orbit coupling a gap in r²SCAN+rVV10 is usually too narrow, so it needn't be nearer the real one than the gap without."], "caution": "Some of these results are doubtful; see the notes after them.", "values": {"magnetic_order": "ferromagnetic", "kind_of_order_is_decided_in_this_method": false, "net_moment_μB_per_formula_unit": 2.0, "magnetisation_T": 0.092, "site_moments_μB": {"U": 1.59, "Cl1": -0.04}, "with_spin_orbit": {"sizes_of_spin_moments_μB": {"U": 1.49}, "net_spin_moment_μB_per_formula_unit": 1.89}, "without_it_on_the_same_k_points": {"sizes_of_spin_moments_μB": {"U": 1.59}, "net_spin_moment_μB_per_formula_unit": 2.0}, "list_of_orders_from_another_structure_or_filling": [{"order": "spins opposed in half of the U–U pairs at 6.96 Å and half at 7.32 Å", "energy_meV_per_magnetic_atom": -286}, {"order": "spins opposed in half of the U–U pairs at 6.96 Å and all at 7.32 Å", "energy_meV_per_magnetic_atom": -0.2}, {"order": "spins opposed in all of the U–U pairs at 6.96 Å and none at 7.32 Å", "energy_meV_per_magnetic_atom": 0.0}, {"order": "parallel spins", "energy_meV_per_magnetic_atom": 0}]}, "structure": {"cell": {"a": 11.915, "b": 7.25, "c": 7.444, "beta": 128.38}, "sites": [["Tl", "2a", 0, 0, 0], ["Tl", "2a", 0.492, 0, 0.4707], ["U", "2a", 0.2423, 0, 0.7157], ["Cl", "2a", 0.5126, 0, 0.0585], ["Cl", "4b", 0.2117, 0.2528, 0.9391], ["Cl", "4b", 0.2951, 0.2546, 0.5201], ["F", "2a", 0.0297, 0, 0.4236]], "relaxed_in": "r²SCAN+rVV10", "starting_structure": "a calculated one from the Alexandria database"}, "ground_state": {"method": "r²SCAN+rVV10", "program": "dft", "energy_above_hull_meV_per_atom": 39}, "notes_on_the_results": {"notes": ["By their coarse meshes of k-points, the list's energies can be several meV off.", "The crystal's relaxation began in space group I4mm with 9 atoms in the primitive cell, and didn't keep that symmetry.", "A partly filled 5f shell has several states in r²SCAN, and a calculation can end in one that is up to 0.1 eV per atom above the lowest, with another gap and another ranking of the magnetic orders. An order of the 5f electrons can distort a crystal far more here than it really does: in our tests it strained a cubic one by 3.5%. In our tests against measurement, r²SCAN bound uranium's fluorides and chlorides too strongly, by 0.06 to 0.24 eV per atom, and most at its highest valences.", "The magnetic order is undecided, since the lowest states are too close to rank with confidence. One of them has opposed spins and no net moment, and the values are for another.", "This is the lowest state found from eight collinear starts. The list's distances and energies, per U, are from rougher runs with fewer k-points, on the structure to which parallel spins first relaxed. With the two compared states relaxed and with the full k-points, the best other state lies 0.2 meV per U higher. The list leaves out the state without moments, which lies at +740.", "Parallel spins gain 393 meV per U by a distortion that changes the crystal's symmetry, to which an opposed order led, and the comparison allows for that. Much of that gain may come from another filling of the f orbitals, and not from the atoms' moves.", "The list is from before parallel spins gained 393 meV per U, so its differences hold much of that gain, and aren't couplings of the spins."]}}